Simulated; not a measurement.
{"formula": "KBCF6", "space_group": "P2_1/c", "property": "orbital make-up of the electronic states", "method": {"name": "r²SCAN, with Löwdin's projections of the states", "program": "our DFT code", "known_error": "In our tests on 61 crystals, our DFT code and VASP agreed within 0.05 eV on a centre and 1 point on a share nine times in ten, but another choice of orbitals often changes a share by 10 to 60% of itself, and typically moves a centre by 0.1 eV, or by 0.3 for an early metal's d and 0.7 for a metal's p."}, "notes": ["Our DFT code projects the states on free atoms' orbitals, made orthogonal by Löwdin's method, and our own script averages over energy, so counts and shares are approximate.", "A shell's centre is the mean energy of the middle 80% of its filled states, over all its element's atoms, and its marks are the means around their 10% and 90% points. Its count includes its share of the bonds, so a formally empty shell has one too.", "What a shell has below the lowest energy that is counted, as in the 2s bands of N, O and F, is left out, so its count can be short.", "Energies are from the valence-band top, and states are counted down to −12 eV, or −17 for K 3p. A shell may have gaps between its marks, so its centre is a mean and needn't be a level. Weight in a distant band can pull a mark far out, and the centre too.", "The shares of the highest filled and the lowest empty state are means over any states that are degenerate with them. Those within 0.3 eV can differ, since a flatter band nearby can outweigh that state.", "The remaining notes are on the crystal's structure and ground state.", "The gap of a halide in r²SCAN is typically 25 to 35% too narrow, by our tests."], "caution": "Some of these results are doubtful; see the notes after them.", "values": {"filled_shells": {"K 3p": {"electrons_per_atom": 6.0, "centre_eV": -10.32, "lower_mark_eV": -10.5, "upper_mark_eV": -10.1}, "B 2p": {"electrons_per_atom": 1.1, "centre_eV": -4.95, "lower_mark_eV": -8.2, "upper_mark_eV": -1.0}, "C 2p": {"electrons_per_atom": 1.7, "centre_eV": -6.11, "lower_mark_eV": -7.5, "upper_mark_eV": -0.1}, "F 2p": {"electrons_per_atom": 5.5, "centre_eV": -3.63, "lower_mark_eV": -7.2, "upper_mark_eV": -1.7}}, "shares_within_0.3_eV_of_the_valence_band_top_percent": {"F 2p": 62, "C 2p": 17, "B 2p": 7, "the rest": 14}, "shares_within_0.3_eV_of_the_conduction_band_bottom_percent": {"C 2p": 7, "F 2p": 3, "B 2p": 3, "the rest": 87}, "shares_of_the_highest_filled_state_percent": {"F 2p": 62, "C 2p": 18, "B 2p": 7, "the rest": 13}, "shares_of_the_lowest_empty_state_percent": {"C 2p": 5, "B 2p": 2, "F 2p": 2, "the rest": 91}}, "structure": {"cell": {"a": 4.776, "b": 16.272, "c": 6.283, "beta": 102.85}, "sites": [["K", "4e", 0.1891, 0.1547, 0.226], ["B", "4e", 0.2769, 0.6618, 0.8431], ["C", "4e", 0.3844, 0.5814, 0.7266], ["F", "4e", 0.0298, 0.6946, 0.7057], ["F", "4e", 0.1983, 0.5168, 0.7066], ["F", "4e", 0.2206, 0.6379, 0.0441], ["F", "4e", 0.3581, 0.0522, 0.6653], ["F", "4e", 0.4118, 0.5969, 0.517], ["F", "4e", 0.5029, 0.2209, 0.6169]], "relaxed_in": "r²SCAN", "starting_structure": "a measured one from the Crystallography Open Database"}, "ground_state": {"method": "r²SCAN", "program": "our DFT code", "energy_above_hull_meV_per_atom": 219, "magnetic_order": "none"}, "notes_on_the_results": {"notes": ["The highest energy at which K 3p holds most of the states is −10.05 eV, and the next band begins 2.50 eV above that.", "The rest of the states lies in shells that aren't named, such as most elements' outer s, or in no orbital, as between the atoms. At the conduction-band bottom it is so large that the named shells are a poor description. Most metals' empty p shells aren't projected on, so their neighbours' counts and shares take in part of that weight."]}, "run_times": {"this_property": ["Our DFT code, r²SCAN single point with density of states (36 atoms, 72 k-points, 432-point k-mesh for the density of states): 82 s on 16 vCPUs (AMD EPYC)."]}}